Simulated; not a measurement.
{"material": "amorphous As₃₁Ge₁₂Sb₉Se₄₈", "nominal_atomic_percent": {"As": 31.0, "Ge": 12.0, "Sb": 9.0, "Se": 48.0}, "how_its_cells_were_made": "A learned potential (a NEP) cooled 6 melts of about 100 atoms (starting temperature 1200 K) at 0.7 K/ps, under 0.3 GPa, and another, PET-MAD, annealed them. VASP, in r²SCAN+rVV10 without spin, then relaxed each glass's atoms and volume at 0 K. The melts were cooled under a load, which was chosen to bring six trial glasses near their measured densities. So fast a quench leaves more disorder than a real glass has, and the composition may really crystallise or unmix.", "cell": "Number 5 of 6. One cell's values scatter about the glass's.", "atoms_in_the_cell": {"As": 31, "Ge": 12, "Sb": 9, "Se": 48}, "structure": {"method": "A learned potential's quench, last relaxed in r²SCAN+rVV10 by our DFT code.", "cubic_cell_side_angstrom": 14.342, "positions_angstrom": {"As": [[1.06, 14.34, 10.35], [12.47, 8.47, 14.15], [0.23, 0.78, 12.58], [12.49, 11.92, 12.63], [11.75, 10.77, 0.41], [13.74, 3.28, 6.25], [5.41, 3.7, 1.78], [14.02, 1.21, 4.19], [10.38, 12.59, 7.5], [11.8, 0.03, 4.25], [1.38, 3.68, 10.88], [5.15, 8.49, 12.65], [1.29, 5.55, 9.22], [8.51, 11.01, 7.88], [0.14, 2.14, 9.44], [0.07, 12.99, 13.82], [13.94, 9.4, 12.41], [13.5, 11.98, 3.15], [5.11, 9.55, 7.05], [3.32, 6.88, 9.95], [0.86, 13.71, 2.96], [1.41, 7.75, 12.32], [14.14, 6.4, 10.98], [7.93, 2.45, 7.9], [8.9, 13.26, 12.51], [2.24, 7.24, 4.74], [12.12, 1.68, 7.26], [12.58, 8.35, 10.6], [1.87, 11.79, 12.61], [5.18, 6.55, 14.23], [10.46, 1.84, 5.45]], "Ge": [[9.98, 8.33, 3.98], [3.54, 13.6, 12.99], [8.79, 3.43, 0.48], [11.37, 3.62, 8.59], [4.39, 10.95, 1.09], [11.96, 0.39, 10.28], [4.32, 7.31, 7.74], [13.6, 8.98, 5.0], [11.63, 2.71, 2.23], [13.45, 4.18, 12.15], [7.17, 8.29, 9.51], [5.18, 1.63, 5.82]], "Sb": [[4.26, 1.35, 2.62], [2.51, 4.92, 1.24], [9.3, 10.09, 13.9], [7.4, 6.69, 2.59], [4.53, 1.48, 9.77], [13.45, 6.23, 2.62], [5.9, 2.76, 13.63], [7.91, 11.08, 5.26], [2.38, 10.87, 4.56]], "Se": [[0.25, 5.83, 0.3], [3.72, 4.97, 13.11], [11.27, 14.05, 12.82], [2.27, 10.36, 0.19], [14.26, 8.73, 2.72], [8.57, 12.45, 0.41], [7.68, 4.59, 13.13], [4.94, 0.09, 7.6], [1.35, 2.36, 7.39], [9.99, 10.65, 3.67], [11.03, 7.63, 12.31], [12.91, 5.18, 7.76], [2.09, 8.91, 10.3], [9.86, 7.16, 1.88], [6.79, 2.71, 10.05], [8.0, 7.48, 5.0], [2.43, 1.35, 13.41], [3.27, 2.54, 4.73], [6.46, 6.39, 8.29], [13.98, 2.55, 2.19], [5.15, 13.73, 11.22], [1.13, 5.22, 3.96], [0.75, 7.87, 6.52], [11.07, 3.91, 0.26], [9.75, 13.96, 9.36], [7.95, 1.27, 0.27], [2.38, 13.4, 4.8], [13.62, 12.89, 9.71], [10.84, 0.49, 2.14], [11.35, 3.55, 10.93], [4.95, 13.19, 0.51], [7.66, 3.94, 2.7], [6.38, 3.56, 6.39], [3.24, 10.99, 7.04], [8.7, 13.46, 5.93], [4.79, 10.56, 3.37], [9.29, 8.82, 8.55], [6.2, 0.42, 4.04], [9.32, 11.12, 11.51], [11.72, 7.55, 5.4], [7.31, 7.77, 11.84], [3.61, 7.24, 1.62], [5.58, 10.04, 9.37], [6.18, 9.62, 0.2], [13.58, 11.31, 5.47], [3.78, 5.83, 5.95], [9.24, 4.46, 7.9], [10.92, 3.88, 4.18]]}}, "density": {"method": "The volume that VASP's r²SCAN+rVV10 gave after the learned potential's quench.", "known_error": "It was about 4% under the measured density in 32 chalcogenide glasses and films.", "g_per_cm3": 4.55}, "thermal_conductivity": {"method": "Calculated by the harmonic theory of Allen and Feldman, in r²SCAN+rVV10 without spin, by our plane-wave PAW DFT code. That relaxed the cell's atoms again at its volume, to 0.003 eV/Å, and found its force constants by perturbation theory, at 300 eV and Γ. They were interpolated to 4×4×4 wavevectors, with the long-ranged forces of the Born charges. A mode's diffusivity sums its couplings to the others by the heat flux, and we gave that sum's delta function a Gaussian's standard deviation of 0.4 meV, which is four spacings of the lower half of the modes. The modes have Bose–Einstein statistics, and the structure is frozen at every temperature. Anharmonicity, the long free paths of sound waves, any electrons' heat and a film's interfaces are left out.", "known_error": "It usually reads low, and it failed its check on changes. For about 35 chalcogenide glasses and films at room temperature, it gave a median of about 0.75 of the measured value, and 0.6 to 1.15 for eight in ten. Most bulk selenides read about 0.7, as did Ge₂Sb₂Te₅, the best-measured film, while one laboratory's films and two Te-rich glasses mostly read high. It followed the changes among bulk Ge–Ga–Se glasses, but among like tellurides it did worse than assuming none. Other temperatures are unchecked, and many such glasses soften or crystallise below 600 K.", "at_300_k_w_per_m_k": 0.138, "along_x_y_and_z_at_300_k_w_per_m_k": [0.144, 0.134, 0.136], "by_temperature_w_per_m_k": {"100 K": 0.126, "150 K": 0.133, "200 K": 0.136, "250 K": 0.138, "300 K": 0.138, "400 K": 0.139, "500 K": 0.14, "600 K": 0.14}}, "dielectric_response": {"method": "Perturbation theory in r²SCAN+rVV10 by our DFT code, on one shifted k-point, with the ions' part from the harmonic modes at Γ. One soft mode can dominate that part in a cell.", "known_error": "These weren't checked against measurements, and defect levels in a quenched cell's gap can inflate them. In 99 chalcogenide cells the electronic constant was a median 6% above that of a method in VASP, and the static one 9%. In this cell, the program warned that the k-points may be too few for this response.", "electronic_dielectric_constant": 9.11, "static_dielectric_constant": 14.0, "mean_born_charges_e": {"As": 0.59, "Ge": 2.29, "Sb": 2.55, "Se": -1.43}}, "run_times": ["r²SCAN+rVV10 relaxation, perturbation theory with a field and Allen–Feldman sums in our DFT code (100 atoms): 1,034 s on 16 vCPUs (AMD EPYC)."]}